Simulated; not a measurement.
{"material": "amorphous Al₀.₈Sn₀.₂O₁.₆ on GaN", "family": "amorphous insulators on GaN and silicon carbide", "design": {"channel": "GaN", "host": "Al", "guest": "Sn", "share": 0.2, "nitrogen": 0}, "what": "band alignment of amorphous Al₀.₈Sn₀.₂O₁.₆ on GaN(0001)", "method": "The line-up is the mean of 10 stacks in r²SCAN, and the insulator's edges are the median of 6 vibrating cells in dielectric-dependent PBE0. All were quenched with the learned potential PET-MAD. The channel's edges are HSE06's, with spin–orbit coupling. The code is our DFT code, but for the channel's lattice and spin–orbit shift and the permittivity, which are VASP's. The interfaces are abrupt, with no interlayer. A stack has a gap if r²SCAN gives it over 0.3 eV at its one k-point. The others are averaged in, and the barriers are unsound if they are the majority. VASP is version 6.6.1, in our patched build r9 for the channel, and our patched build r10 for the permittivity. Stacks and cells of the glass are tested by their structures, with limits of our own, and those that fail are left out of the means. A stack fails if no chain of bonds leads through its insulator, if it holds a molecule of N₂, or if it partly crystallised. A cell of the glass fails for either of the last two reasons, and also counts as partly crystallised if neighbouring cations' bond-order vectors q₆ overlap by over 0.5 on average. One with a bond between two anions is also run in r²SCAN on 2×2×2 k-points, and fails unless it has a gap of at least 0.5 eV there. Any that fail several tests are counted under only one. The method's own check against measurements was made without these tests. PET-MAD gives forces in two ways, as the gradient of its energy and by a quicker direct prediction, which needn't agree with it. The glass alone was quenched with the gradient. The stacks, and the glasses in the method's own check against measurements, were quenched with the direct forces. On average, the middles of the stacks' films are 85% as dense as the glass. The optical permittivity is from r²SCAN in VASP.", "check_against_measurements": {"summary": "Barriers for holes were compared with 18 photoemission values from three groups, mostly of simple oxides on GaN. A change of insulator within one group's values was 0.63 eV off, against 1.03 eV for predicting no change, but among the metal oxides alone it was hardly better than predicting no change. Barriers for electrons failed the same check (1.6 eV off, no better than no change), and oxynitrides, the interface's own dipole and the other properties are unchecked.", "properties": {"barrier for holes": {"bar": "missed, with an error in a change of 0.63 eV, where 0.5 was allowed and predicting no change gives 1.03", "least_change_taken_as_resolved": "0.65 eV"}}, "failed": {"barrier for electrons": "an error in a change of 1.63 eV, against a bar of 0.50 and 1.60 for predicting no change"}}, "known_limit": "Against 12 measured cases on GaN and SiC, ten of this method's conduction edges were within about 0.8 eV, as often high as low. MgO's was about 3 eV too low, and that of an oxide of Al and Ti 1.5 eV too high. So a change in the barrier for electrons between insulators was no better than predicting none.", "caveats": ["By our own rule, a cell is partly crystallised if its cations' strongest Bragg peak is over half a perfect crystal's. Glassy ones have 0.15 to 0.4 of it, and some lie between.", "The hybrid's gaps of these glasses can miss those of real films by about 2 eV either way. Silica's is 9.9 eV against a measured 8.9 (Afanas'ev and Stesmans, 2000), and MgO's barriers on GaN are 2.3 eV for holes and 0.1 for electrons, against a measured 1.2 and 2.8 (Supardan and colleagues, 2019)."], "against_photoemission": "This very pair wasn't compared. In the check's Al₂O₃ on GaN, the insulator's conduction edge over the channel's valence edge is 0.13 eV above the median of 3 series of measurements (whose values span 0.8 eV), and the barrier for holes is within 0.1 eV of the median of 2 series of measurements (whose values span 0.8 eV). This design may miss by another amount.", "percent_of_stacks_with_a_gap": 100.0, "channel_gap_ev": 3.154, "values": {"electron_barrier_ev": 0.786, "hole_barrier_ev": 1.582, "insulator_gap_ev": 5.523, "density_g_cm3": 3.894, "optical_permittivity": 3.016}, "standard_errors_of_sampling": {"electron_barrier_ev": 0.127, "hole_barrier_ev": 0.116, "insulator_gap_ev": 0.085, "density_g_cm3": 0.029, "optical_permittivity": 0.017}, "tests_of_the_structures": {"stacks": {"calculated": 10, "passed": 10}, "cells_of_the_glass": {"calculated": 6, "passed": 6}}, "definitions": "The barrier for holes is the channel's valence edge less the insulator's, and that for electrons is the insulator's conduction edge less the channel's. By our own rule, the glass's valence edge passes over one filled level for every 20 anions, which in oxides usually puts it 0.2 to 0.7 eV under the highest, and with nitrogen can put it further. Its conduction edge passes over up to as many empty levels that are spread over fewer than ten atoms.", "run_times": ["r²SCAN and HSE06 on the channel's crystal in our DFT code (4 atoms): 11 s on 16 vCPUs (Intel Xeon).", "melt and quench of the insulator on the channel with PET-MAD, 10 runs (307 atoms): 689 to 3,049 s each on 16 vCPUs (AMD EPYC, Intel Xeon).", "r²SCAN relaxation of the stack in our DFT code, 10 runs (397 atoms): 289 to 475 s each on 16 vCPUs (AMD EPYC, Intel Xeon).", "melt, quench and vibrations of the glass with PET-MAD, on its energy's gradient, 6 runs (117 atoms): 5,423 to 5,804 s each on 4 vCPUs (AMD EPYC).", "r²SCAN relaxation of the glass in our DFT code, 6 runs (117 atoms): 84 to 351 s each on 16 vCPUs (AMD EPYC, Intel Xeon).", "levels of the glass in our DFT code, once with HSE06 and twice with dielectric-dependent PBE0, 6 runs (117 atoms): 170 to 510 s each on 16 vCPUs (AMD EPYC, Intel Xeon)."]}